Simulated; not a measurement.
{"material": "VSi₂ on CdS(10-10)", "family": "semiconductors under one contact", "design": {"semiconductor": "CdS", "face": "(10-10)", "contact": "VSi2"}, "name": "VSi₂ on CdS(10-10)", "semiconductor": "CdS", "semiconductor_face": "(10-10)", "contact": "VSi2", "contact_structure": "CrSi₂ type", "contact_space_group": "P6_222", "spin": "none, so any magnetic order is left out", "terminating_element": null, "segregated_element": null, "method": "Periodic cells of alternating semiconductor and contact, each with two interfaces and its own orientation of the contact, which takes the strain. The learned potential PET-MAD chose each cell's endings and arrangement. Our DFT code then relaxed all but the semiconductor's middle in r²SCAN (PAW, 480 eV). A barrier joins r²SCAN's Fermi level to the bulk's HSE06 band edges through the electrostatic potential in that middle, with spin–orbit coupling in the valence edge. It and the interface energy are means of the cell's two interfaces. The interface energy is against the bulk semiconductor and the strained contact, whose strain energy is the learned potential's, at the chemical potentials given, which are in the middle of any range that is left free, and against the pure element for any added atoms. That with no reservoir has each cell at the potentials that favour it least, of those that the two crystals allow. A relaxation has settled once its forces are under 0.12 eV/Å and the next step promises under 0.03 eV, or once they are under 0.35 eV/Å and two steps have gained under 0.03 eV.", "check_against_measurements": {"summary": "The calculated electron barriers were compared with 84 published values, for cleanly laid metals and a few silicides on 16 semiconductors, and their difference between two semiconductors under one contact was 0.42 eV off (root mean square), or 0.38 eV without two partly finished cases. Diamond, SiC, GaN and ZnO were then set aside, as their barriers had been 0.6 to 1.2 eV off in separate checks of changing the contact, and on the other eleven it was 0.30 eV off, against 0.58 eV for predicting none, with barriers that were 0.16 eV too low on average, and nearly 0.4 eV on ZnS, ZnTe and CdTe. The difference between two contacts on one III–V crystal was worse than predicting none, and so was that between two nitrides or other such compounds on Si or Ge. On Ge, counting a later comparison, six of the seven contacts that were calculated under 0.35 eV measure 0.49 to 0.60. The ordered alloys, InAs, GaSb, AlSb, AlP, BP, BAs, BeTe, CdSe, the polar faces of CdS, compound contacts on any of these but Si and Ge, hole barriers, interface energies and the effect of changing the face are unchecked.", "properties": {"electron barrier": {"bar": "missed, with an error in a change of 0.42 eV, against a bar of 0.40 and 1.50 for predicting no change, once two partly finished cases are counted", "least_change_taken_as_resolved": "0.45 eV"}}, "failed": {"a barrier's change between two contacts on one III–V crystal": "an error in a change of 0.22 eV, against a bar of 0.40 and 0.17 for predicting no change", "a barrier's change between two nitrides or other such compounds on Si or Ge": "an error in a change of 0.36 eV, against a bar of 0.40 and 0.26 for predicting no change"}}, "notes": ["with one cell, the barrier is that of the arrangement found, and another search could give a different one", "every interface is clean and at 0 K; the search lets the outer 3 to 4 Å of each crystal mix, which for a reactive metal can take up most or all of the contact, as that may be only 11 Å thick", "the search is short and can miss the lowest arrangement, and the barriers have no image lowering or band bending", "the k-mesh is shifted to leave out the zone's centre, so states at a band's very edge aren't sampled; a negative barrier means that the Fermi level lies in the band, and its size is rough", "VASP supplied the band edges' small steps from the k-mesh to the true extrema, and the spin–orbit shift"], "caution": "Some of these results are doubtful; see the notes after them.", "electron_barrier_eV": 0.32, "hole_barrier_eV": 1.85, "hse06_band_gap_eV": 2.16, "interface_energy_J_per_m2": 1.63, "interface_energy_with_no_reservoir_J_per_m2": 2.07, "values_are": "means over the cells", "cells_without_a_result": 0, "barrier_standard_error_eV": 0.14, "barrier_standard_error_is": "from the 0.14 eV by which such a contact's cells usually scatter", "chemical_potentials_against_the_elements_eV": {"Cd": -0.81, "S": -0.81, "V": -0.7, "Si": -0.35}, "cells": [{"contact_face": "(0001)", "contact_strains_percent": [6.3, -0.3], "area_angstrom2": 56.5, "formula": "Cd26S29Si54V28", "electron_barrier_eV": 0.32, "hole_barrier_eV": 1.85, "interface_energy_J_per_m2": 1.63, "rough_electron_barriers_at_the_semiconductors_upper_and_lower_faces_from_the_field_in_its_middle_eV": [0.44, 0.2], "k_mesh": [4, 4, 1], "largest_force_eV_per_angstrom": 0.111, "relaxation_settled": true, "thickest_mixed_layer_angstrom": 0.1, "contact_atoms": 82, "contact_atoms_over_3.6_angstrom_from_the_semiconductors": 62, "structure_from_the_learned_potential": {"lattice_angstrom": [[4.17, 6.778, 0.0], [-4.17, 6.778, 0.0], [-1.058, 4.564, 43.584]], "species": ["V", "V", "Si", "Si", "V", "Si", "Si", "Si", "Si", "Si", "V", "Si", "V", "Si", "Si", "Si", "Si", "V", "S", "V", "S", "S", "Cd", "Cd", "S", "S", "Cd", "S", "Cd", "Cd", "S", "Cd", "S", "Cd", "S", "Cd", "S", "Cd", "S", "Cd", "S", "Cd", "S", "Cd", "S", "Cd", "S", "Cd", "S", "Cd", "S", "Cd", "S", "Cd", "S", "Cd", "S", "Cd", "S", "Cd", "S", "Cd", "Cd", "S", "S", "S", "Cd", "S", "Cd", "Cd", "Cd", "S", "S", "S", "Si", "Si", "Si", "V", "Si", "V", "Si", "V", "Si", "V", "Si", "Si", "Si", "Si", "V", "Si", "Si", "V", "Si", "Si", "Si", "V", "V", "V", "Si", "Si", "Si", "Si", "Si", "Si", "Si", "Si", "Si", "V", "V", "V", "V", "V", "V", "Si", "Si", "Si", "Si", "Si", "Si", "Si", "Si", "Si", "V", "V", "V", "Si", "Si", "Si", "Si", "Si", "Si", "Si", "Si", "Si", "V", "V", "V"], "cartesian_positions_angstrom": [[-1.08, 6.729, -15.089], [-1.088, 2.201, -15.033], [-2.465, 4.495, -15.032], [-3.852, 6.753, -15.026], [-1.093, 11.236, -15.015], [0.291, 8.96, -15.013], [-2.49, 8.975, -15.014], [0.289, 4.433, -15.007], [1.731, 6.748, -14.995], [-0.334, 12.362, -13.003], [1.01, 10.158, -13.005], [-1.781, 5.61, -12.983], [0.971, 5.608, -12.974], [-0.389, 7.838, -12.935], [-1.776, 10.028, -12.925], [-0.414, 3.346, -12.894], [2.24, 7.928, -12.851], [-3.133, 7.812, -12.849], [-0.283, 10.959, -11.084], [2.933, 6.558, -10.962], [0.827, 5.361, -10.705], [-3.154, 7.371, -10.434], [-1.74, 3.851, -10.413], [1.567, 3.014, -9.949], [1.916, 8.151, -9.83], [-2.044, 4.334, -7.91], [-2.185, 6.845, -7.833], [2.116, 4.092, -7.686], [2.033, 6.634, -7.771], [-0.07, 3.4, -6.581], [-0.079, 0.842, -6.61], [0.132, 10.13, -6.616], [-0.055, 7.586, -6.654], [0.0, 0.003, -4.214], [0.0, 11.004, -4.214], [0.0, 6.781, -4.214], [0.0, 4.226, -4.214], [2.085, 3.392, -3.01], [-2.085, 7.615, -3.01], [-2.085, 3.392, -3.01], [2.085, 7.615, -3.01], [-2.085, 6.781, -0.602], [-2.085, 4.226, -0.602], [2.085, 6.781, -0.602], [2.085, 4.226, -0.602], [0.0, 10.169, 0.602], [0.0, 7.615, 0.602], [0.0, 3.392, 0.602], [0.0, 0.837, 0.602], [0.0, 6.781, 3.01], [0.0, 4.226, 3.01], [0.0, 0.003, 3.01], [0.0, 11.004, 3.01], [-2.085, 3.392, 4.214], [2.085, 7.615, 4.214], [2.085, 3.392, 4.214], [-2.085, 7.615, 4.214], [2.062, 6.804, 6.634], [2.104, 4.246, 6.602], [-2.078, 6.783, 6.617], [-2.076, 4.228, 6.598], [0.025, 3.323, 7.709], [0.008, 10.242, 7.833], [-0.02, 7.668, 7.861], [0.003, 0.784, 7.868], [-0.079, 4.174, 10.071], [-0.122, 6.805, 10.226], [0.129, 11.108, 10.23], [-4.09, 6.909, 10.338], [2.097, 3.819, 11.353], [2.068, 9.945, 11.463], [-2.136, 8.037, 11.576], [2.046, 7.331, 11.583], [-0.656, 5.494, 12.729], [0.771, 4.329, 13.962], [-0.74, 11.302, 13.946], [0.683, 9.137, 13.977], [-2.153, 8.996, 14.002], [-0.73, 2.233, 14.031], [2.101, 6.847, 14.031], [-3.582, 6.749, 14.032], [-2.184, 4.45, 14.136], [-0.632, 7.105, 14.167], [2.015, 4.526, 16.077], [-0.741, 4.506, 16.078], [-0.771, 9.039, 16.086], [0.658, 2.266, 16.089], [3.432, 6.772, 16.097], [-2.148, 6.767, 16.101], [0.717, 6.772, 16.112], [0.61, 11.31, 16.11], [2.025, 9.036, 16.122], [1.28, 3.385, 18.174], [1.278, 7.913, 18.194], [-2.885, 5.64, 18.179], [-0.063, 10.159, 18.177], [-0.052, 1.128, 18.18], [-0.053, 5.645, 18.172], [-1.385, 3.393, 18.178], [-1.394, 7.905, 18.174], [2.782, 5.647, 18.179], [0.639, 9.021, 20.266], [-3.53, 6.757, 20.26], [0.641, 4.499, 20.258], [-0.754, 11.308, 20.261], [-0.755, 2.272, 20.26], [-0.751, 6.79, 20.259], [-2.141, 4.513, 20.272], [-2.142, 9.032, 20.268], [2.028, 6.773, 20.271], [2.029, 4.512, 22.318], [2.029, 9.03, 22.322], [-2.142, 6.771, 22.318], [0.642, 11.306, 22.328], [0.639, 2.269, 22.325], [0.64, 6.787, 22.328], [-0.755, 9.014, 22.329], [3.417, 6.755, 22.33], [-0.752, 4.497, 22.329], [1.285, 3.379, 24.403], [1.278, 7.902, 24.411], [-2.891, 5.645, 24.41], [-0.056, 10.159, 24.407], [-0.058, 1.124, 24.407], [-0.058, 5.642, 24.413], [-1.393, 3.383, 24.412], [-1.395, 7.899, 24.41], [2.774, 5.64, 24.413], [0.634, 9.013, 26.499], [-3.535, 6.76, 26.495], [0.632, 4.488, 26.478], [-0.728, 11.305, 26.491], [-0.766, 2.263, 26.494], [-0.755, 6.793, 26.496], [-2.147, 4.511, 26.5], [-2.139, 9.028, 26.502], [2.026, 6.77, 26.501]]}, "structure_relaxed_in_r2scan": {"lattice_angstrom": [[4.17, 6.778, 0.0], [-4.17, 6.778, 0.0], [-1.066, 4.565, 43.658]], "species": ["V", "V", "Si", "Si", "V", "Si", "Si", "Si", "Si", "Si", "V", "Si", "V", "Si", "Si", "Si", "Si", "V", "S", "V", "S", "S", "Cd", "Cd", "S", "S", "Cd", "S", "Cd", "Cd", "S", "Cd", "S", "Cd", "S", "Cd", "S", "Cd", "S", "Cd", "S", "Cd", "S", "Cd", "S", "Cd", "S", "Cd", "S", "Cd", "S", "Cd", "S", "Cd", "S", "Cd", "S", "Cd", "S", "Cd", "S", "Cd", "Cd", "S", "S", "S", "Cd", "S", "Cd", "Cd", "Cd", "S", "S", "S", "Si", "Si", "Si", "V", "Si", "V", "Si", "V", "Si", "V", "Si", "Si", "Si", "Si", "V", "Si", "Si", "V", "Si", "Si", "Si", "V", "V", "V", "Si", "Si", "Si", "Si", "Si", "Si", "Si", "Si", "Si", "V", "V", "V", "V", "V", "V", "Si", "Si", "Si", "Si", "Si", "Si", "Si", "Si", "Si", "V", "V", "V", "Si", "Si", "Si", "Si", "Si", "Si", "Si", "Si", "Si", "V", "V", "V"], "cartesian_positions_angstrom": [[-1.073, 6.739, -15.121], [-1.078, 2.204, -15.054], [-2.46, 4.502, -15.061], [-3.818, 6.761, -15.042], [-1.085, 11.245, -15.027], [0.316, 8.966, -15.048], [-2.49, 8.987, -15.035], [0.309, 4.44, -15.032], [1.729, 6.758, -15.007], [-0.338, 12.399, -13.016], [1.012, 10.151, -13.01], [-1.737, 5.605, -13.026], [0.949, 5.602, -12.96], [-0.374, 7.857, -12.968], [-1.696, 9.999, -12.947], [-0.458, 3.357, -12.91], [2.234, 7.932, -12.816], [-3.101, 7.826, -12.809], [-0.298, 10.955, -11.083], [2.939, 6.548, -10.966], [0.78, 5.372, -10.696], [-3.171, 7.394, -10.416], [-1.743, 3.777, -10.411], [1.561, 3.048, -9.954], [1.871, 8.109, -9.831], [-2.048, 4.327, -7.892], [-2.202, 6.835, -7.843], [2.119, 4.099, -7.667], [2.012, 6.637, -7.775], [-0.066, 3.395, -6.589], [-0.089, 0.845, -6.598], [0.128, 10.127, -6.617], [-0.077, 7.588, -6.64], [0.0, 0.003, -4.214], [0.0, 11.004, -4.214], [0.0, 6.781, -4.214], [0.0, 4.226, -4.214], [2.085, 3.392, -3.01], [-2.085, 7.615, -3.01], [-2.085, 3.392, -3.01], [2.085, 7.615, -3.01], [-2.085, 6.781, -0.602], [-2.085, 4.226, -0.602], [2.085, 6.781, -0.602], [2.085, 4.226, -0.602], [0.0, 10.169, 0.602], [0.0, 7.615, 0.602], [0.0, 3.392, 0.602], [0.0, 0.837, 0.602], [0.0, 6.781, 3.01], [0.0, 4.226, 3.01], [0.0, 0.003, 3.01], [0.0, 11.004, 3.01], [-2.085, 3.392, 4.214], [2.085, 7.615, 4.214], [2.085, 3.392, 4.214], [-2.085, 7.615, 4.214], [2.063, 6.789, 6.636], [2.11, 4.241, 6.592], [-2.071, 6.767, 6.614], [-2.069, 4.223, 6.586], [0.028, 3.314, 7.705], [0.016, 10.227, 7.829], [-0.018, 7.663, 7.837], [0.01, 0.781, 7.832], [-0.053, 4.18, 10.039], [-0.127, 6.803, 10.221], [0.167, 11.086, 10.201], [-4.063, 6.883, 10.305], [2.122, 3.829, 11.373], [2.127, 9.944, 11.468], [-2.13, 8.01, 11.556], [2.067, 7.298, 11.504], [-0.588, 5.531, 12.747], [0.683, 4.269, 14.027], [-0.823, 11.287, 13.927], [0.665, 9.186, 13.949], [-2.138, 9.045, 13.961], [-0.734, 2.232, 14.002], [2.088, 6.837, 14.002], [-3.588, 6.677, 14.022], [-2.162, 4.441, 14.132], [-0.613, 7.152, 14.164], [2.009, 4.542, 16.086], [-0.741, 4.516, 16.081], [-0.79, 9.044, 16.067], [0.66, 2.251, 16.067], [3.413, 6.78, 16.079], [-2.141, 6.77, 16.082], [0.728, 6.77, 16.097], [0.59, 11.329, 16.087], [2.032, 9.048, 16.084], [1.256, 3.385, 18.167], [1.265, 7.924, 18.181], [-2.903, 5.642, 18.172], [-0.054, 10.165, 18.17], [-0.058, 1.134, 18.178], [-0.055, 5.655, 18.166], [-1.376, 3.392, 18.175], [-1.374, 7.914, 18.166], [2.797, 5.653, 18.176], [0.632, 9.016, 20.273], [-3.534, 6.751, 20.265], [0.636, 4.498, 20.265], [-0.751, 11.32, 20.267], [-0.748, 2.285, 20.268], [-0.75, 6.803, 20.268], [-2.142, 4.521, 20.27], [-2.141, 9.035, 20.262], [2.027, 6.779, 20.266], [2.029, 4.517, 22.344], [2.029, 9.036, 22.345], [-2.143, 6.776, 22.348], [0.632, 11.321, 22.343], [0.631, 2.281, 22.34], [0.634, 6.804, 22.34], [-0.747, 9.01, 22.342], [3.426, 6.751, 22.343], [-0.746, 4.491, 22.34], [1.272, 3.387, 24.433], [1.265, 7.909, 24.443], [-2.902, 5.646, 24.443], [-0.058, 10.163, 24.441], [-0.057, 1.128, 24.44], [-0.055, 5.649, 24.44], [-1.38, 3.386, 24.438], [-1.379, 7.905, 24.44], [2.79, 5.642, 24.443], [0.632, 9.01, 26.548], [-3.536, 6.754, 26.537], [0.619, 4.486, 26.518], [-0.712, 11.319, 26.534], [-0.752, 2.279, 26.536], [-0.748, 6.806, 26.539], [-2.137, 4.518, 26.54], [-2.14, 9.035, 26.537], [2.03, 6.775, 26.538]]}}], "notes_on_the_results": {"notes": ["in cell 1 the two interfaces together are rich in the semiconductor's anions, as the search could choose among a face's endings and add atoms; a real contact with fewer to draw on could have another barrier", "the search could add or remove atoms at the chemical potentials given, as if from a reservoir, and the interface energy includes what that gained; had the two crystals been their only source, with pure elements left over, the same cells would give 2.07 J/m², or less if those elements reacted in turn", "the calculated gap is 0.2 to 0.4 eV narrower than the measured one"]}, "run_times": ["structure search with the learned potential PET-MAD (137 atoms): 1,031 s on 16 vCPUs (AMD EPYC).", "r²SCAN relaxation in our DFT code (137 atoms): 457 s on 16 vCPUs (Intel Xeon).", "r²SCAN single point in our DFT code (137 atoms): 521 s on 16 vCPUs (AMD EPYC)."]}